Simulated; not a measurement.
{"formula": "Sr2InTaO6", "space_group": "I4/m", "property": "point defect", "of": {"defect": "Sn on In's site"}, "method": {"name": "r²SCAN supercell at one k-point, searched from several starting structures in PBEsol, corrected for its size, and set against HSE06's band edges", "program": "VASP 6.6.1, with our DFT code for the band edges and the permittivity, and pydefect 0.10.1 for the correction"}, "notes": ["Charges from +1 to −1 were calculated, in a supercell of 60 atoms whose images lie 9.9 Å apart. There, at one mean-value k-point, away from Γ, VASP relaxed eleven defect structures with PBEsol, and then, with r²SCAN, the best at each charge that the defect held. A relaxation stops, often at its first step in the second functional, once it is predicted to gain under 4 meV more in the first or 8 meV in the second, and that gain is counted. One that runs out of steps may have up to 50 meV left. The size correction (after Kumagai and Oba) uses a static permittivity of 20 to 28 by axis.", "The band edges are HSE06's, by our DFT code, 5.9 eV apart. Aligned by the mean electrostatic potential, HSE06's valence-band top lies 0.75 eV below r²SCAN's, and its conduction-band bottom 0.31 eV above r²SCAN's, whose gap is 4.84 eV with the supercell's settings. These values leave out spin–orbit coupling, which narrows the ground state's gap by 0.04 eV. Unless it is said below, a deep level stays put while those edges move, so its depth changes by that edge's shift.", "Only the nearest neighbours are listed, so longer bonds may be left out.", "The remaining notes are on the crystal's structure and ground state.", "A real form can lie above another if it is made at high pressure or temperature. DFT can also misrank two forms, as r²SCAN puts rutile above anatase, and hcp Co above bcc.", "In a wide-gap oxide of Ti, V, Nb, Ta, Mo or W, the gap in r²SCAN is typically 0 to 15% below the measured edge of absorption, by our tests."], "caution": "Some of these results are doubtful; see the notes after them.", "structure": {"cell": {"a": 5.707, "c": 8.248}, "sites": [["Sr", "4d", 0, 0.5, 0.25], ["In", "2a", 0, 0, 0], ["Ta", "2b", 0, 0, 0.5], ["O", "4e", 0, 0, 0.2596], ["O", "8h", 0.2063, 0.3144, 0]], "relaxed_in": "r²SCAN", "starting_structure": "a calculated one from the Materials Project"}, "values": {"stable_charges": null, "transition_levels": null, "formation_energy_with_fermi_level_at_valence_band_top_eV": null, "formation_energy_with_fermi_level_in_mid_gap_eV": null}, "ground_state": {"method": "r²SCAN", "program": "our DFT code", "energy_above_hull_meV_per_atom": 7, "magnetic_order": "none"}, "notes_on_the_results": {"notes": ["The perfect crystal gains by a distortion that a defect or a carrier set off in another calculation, so it is probably unstable at 0 K, and these numbers are for the undistorted form.", "The defect's levels aren't settled, since at a charge of −1 the whole cell rearranged. Started from the same rearrangement, the perfect supercell gains nothing that matters in PBEsol, so the rearrangement is the defect's own, and reaches too far for this cell.", "The study goes on without counting those runs of the defect, so none of the numbers below is settled. That leaves no calculated state at a charge of −1, though one there may be stable. It may lie far lower, so any formation energy below may be far too high, and any charge beyond those that were calculated is a guess. As the Fermi level rises through the gap, the defect's charge goes from +1 to 0. (+1/0) lies 4.99 eV above the valence-band top and 0.90 eV below the conduction-band bottom: its electron traps itself on a single Sn (one with 6 O neighbours), though it is at the point of spreading. That comes from the closed shell's own orbital, counted from the band edge, which avoids the self-interaction that spreads such a carrier. This level moves with that edge, so HSE06's shift is no part of its depth. In our tests an electron that spreads this far over its neighbours came out up to 1 eV deeper than in HSE06, where that charge often wasn't stable. A missing state could only deepen the donor level.", "At a charge of +1, it has 6 O at 2.07 Å, where In had 6 O at 2.14 Å. At a charge of 0 the defect has the trapped electron. 38% of its orbital is on one Sn, with 40% in all on six O nearby. The Sn's 6 bonds to O, of 2.07 Å, lengthen by between 0.09 and 0.13 Å.", "Formation energy, not settled: −0.56 eV with the Fermi level in mid-gap (−3.51 eV at the valence-band top and 1.49 eV at the conduction-band bottom), under the conditions of growth that favour the defect most, with chemical potentials, counted from the elements at 0 K, of 0.00 eV for Sn and −0.42 eV for In, in equilibrium with elemental Sn, solid Sr₅Ta₄O₁₅ from the Materials Project and solid SrSnO₃ from the Materials Project. Where the energy is below zero, the defect would form until it had moved the Fermi level.", "At a charge of 0 the defect can capture a hole from the valence-band top, which frees 4.99 eV. Its luminescence isn't settled, since its levels aren't, so these numbers are only for information. The atoms then move, by 2.2 amu^½ Å in mass-weighted distance, and give 1.38 eV to phonons, so the emission peaks at 3.61 eV. Of that relaxation, 0.44 eV is the correction for the cell's size, mostly for the ions' polarisation beyond it. The motion and its forces are only those within the cell. By the forces that set off that motion, the phonons' mean energy is 79 meV, and so the Huang–Rhys factor is 18. That makes the band 0.78 eV wide at half its height in the cold, and 0.82 eV at 300 K. The two states' parabolas cross 2.4 eV up, which is the classical barrier to capture without light. Any error in HSE06's gap passes into these energies.", "These further numbers aren't settled. A state at a charge of −1 isn't counted, since the whole cell rearranged. If it is counted, then by r²SCAN's own states, at +1, 0 and −1, without the trapped one, (+1/−1) lies 1.39 eV below the conduction-band bottom.", "The remaining notes are on the crystal's structure and ground state.", "The crystal lies 7 meV per atom above another structure of this formula, a measured one (COD 1544359) in space group P2_1/c."], "on_the_method": {"known_error": "Twenty donors' levels were 0.15 eV from measured ones on average, but the seven deeper than 0.1 eV were 0.4 off and the worst 1.4; formation energies were 0.5 eV off for Schottky and Frenkel pairs, nearly all in halides, and a like calculation of neutral oxygen vacancies was 0.8 eV off."}}, "run_times": {"this_property": ["Our DFT code, HSE06 single point with band energies (10 atoms, 4×4×4 k-mesh, bands at 3 k-points): 43 s on 16 vCPUs (AMD EPYC).", "Our DFT code, r²SCAN single point with band energies (10 atoms, 5×5×5 k-mesh, bands at 4 k-points): 7 s on 4 vCPUs (AMD EPYC).", "Our DFT code, r²SCAN DFPT Γ-point phonons, permittivity and Born charges with their ground state (10 atoms, 4×4×4 k-mesh, further k-points of its own for the field's response): 16 s on 16 vCPUs (AMD EPYC).", "pydefect, finite-size charge corrections, 15 runs: 2 to 3 s each on 4 vCPUs (AMD EPYC), summing to 43 s.", "Its runs, timed or not, include those on the perfect crystal, and any on an element, but not those behind its hull of competing phases."]}}